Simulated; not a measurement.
{"formula": "NaLiCu2Cl4", "space_group": "I-42m", "property": "band gap", "method": {"name": "HSE06, without phonons or spin–orbit coupling, but for the values that name the coupling", "program": "dft", "known_error": "In our tests on 80 compounds of Cu or Ag, HSE06 missed the measured gap by 0.35 eV on average, and was usually too narrow."}, "notes": ["The remaining notes are on the crystal's structure and ground state.", "r²SCAN binds monovalent Cu in halides too weakly against divalent Cu and the metal, by 0.3 to 0.5 eV for each Cu atom in our tests against measurement. So it makes the real CuCl, CuBr and CuI unstable, and halides with less Cu too stable."], "values": {"band_gap_eV": 3.51, "gap_type": "direct", "valence_top_at": "Γ", "conduction_bottom_at": "Γ", "least_direct_gap_eV": 3.51, "band_gap_with_spin_orbit_eV": 3.43}, "structure": {"cell": {"a": 5.65, "c": 10.771}, "sites": [["Na", "2a", 0, 0, 0], ["Li", "2b", 0, 0, 0.5], ["Cu", "4d", 0, 0.5, 0.25], ["Cl", "8i", 0.2281, 0.2281, 0.3621]], "relaxed_in": "r²SCAN", "starting_structure": "a calculated one from the Alexandria database"}, "ground_state": {"method": "r²SCAN", "program": "dft", "energy_above_hull_meV_per_atom": 65, "band_gap_eV": 2.06, "magnetic_order": "none"}, "notes_on_the_results": {"notes": ["The gap with spin–orbit coupling is HSE06's, less the 0.08 eV that the coupling takes from the gap in r²SCAN on this structure."]}, "run_times": {"this_property": ["HSE06 single point with band energies (8 atoms, 75 k-points, bands at 4 k-points): 17 s on 16 vCPUs (Intel Xeon).", "r²SCAN+SOC single point with band energies (8 atoms, 75 k-points, with a search for the band edges over many further k-points): 13 s on 16 vCPUs (AMD EPYC).", "Together these used 8.0 vCPU-minutes.", "Of these, the runs added for a study of the band edges with spin–orbit coupling (methods run: r²SCAN+SOC) used 3.5 vCPU-minutes.", "A calculation may also rest on runs that weren't added for it."]}}